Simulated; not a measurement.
{"formula": "Tl2AgUS4", "space_group": "P2/m", "property": "electric field gradients and quadrupole couplings", "method": {"name": "r²SCAN+rVV10", "program": "dft", "known_error": "In our tests on 74 crystals, none a known magnet or with a U, 83 quadrupole couplings lay typically 10% from the measured ones, but small ones can be far off, and in four salts with nearly degenerate d orbitals Fe's Mössbauer splittings were mostly 1.6 to 3 times too large."}, "notes": ["The gradients are for atoms at rest. Vzz is the tensor's principal value of largest size. A coupling is the size of eQVzz/h, for the isotope's tabulated quadrupole moment Q (Stone, IAEA, INDC(NDS)-0833, 2021). A site's number counts its element's sites in the structure's order.", "Spin–orbit coupling is left out, which can move the gradients at and beside Tl and U. In our tests it moved some heavy elements' by next to nothing, and Bi's in Bi₂Se₃ by over half.", "We haven't compared a gradient at Tl1 and Tl2 with measurement, so the known error doesn't cover it.", "The gradients are those of the magnetic state, whose order, uneven filling of the orbitals or slight distortion can give a site a gradient or an asymmetry that the structure's symmetry forbids. Where it makes a site's atoms differ, the largest is given. An NQR line leaves out the hyperfine field of that order, which would split it.", "The remaining notes are on the crystal's structure and ground state.", "A partly filled 5f shell has several states in r²SCAN, and a calculation can end in one that is up to 0.1 eV per atom above the lowest, with another gap and another ranking of the magnetic orders.", "The ground state's moments on uranium are the spins alone, without the orbital moments that spin–orbit coupling brings. The real moments on uranium, and their order, may be quite different, or they may vanish.", "r²SCAN puts the filled 5f levels of uranium too high and the empty ones too low, so the real gap may be much wider than r²SCAN's.", "r²SCAN+rVV10 can choose the wrong magnetic order, or give one to a crystal that really has none."], "caution": "Some of these results are doubtful; see the notes after them.", "structure": {"cell": {"a": 6.39, "b": 4.068, "c": 7.823, "beta": 107.14}, "sites": [["Tl", "1a", 0, 0, 0], ["Tl", "1e", 0.5, 0.5, 0], ["Ag", "1f", 0, 0.5, 0.5], ["U", "1g", 0.5, 0, 0.5], ["S", "2m", 0.2576, 0, 0.7058], ["S", "2n", 0.2743, 0.5, 0.302]], "relaxed_in": "r²SCAN+rVV10", "starting_structure": "a calculated one from the Alexandria database"}, "values": {"sites": {"Tl1": {"Vzz_1e21_V_per_m2": -8.67, "asymmetry": 0.26}, "Tl2": {"Vzz_1e21_V_per_m2": -7.61, "asymmetry": 0.59}, "Ag": {"Vzz_1e21_V_per_m2": -1.67, "asymmetry": 0.66}, "U": {"Vzz_1e21_V_per_m2": null}, "S1": {"Vzz_1e21_V_per_m2": -3.05, "asymmetry": 0.49, "Vzz_axis": "at 19° to its shortest bond (to U)", "isotope": "33S", "quadrupole_coupling_size_MHz": 5.12, "highest_NQR_line_MHz": 2.66}, "S2": {"Vzz_1e21_V_per_m2": 2.19, "asymmetry": 0.16, "Vzz_axis": "at 34° to its shortest bond (to Ag)", "isotope": "33S", "quadrupole_coupling_size_MHz": 3.67, "highest_NQR_line_MHz": 1.84}}}, "ground_state": {"method": "r²SCAN+rVV10", "program": "dft", "energy_above_hull_meV_per_atom": 18, "magnetic_order": "ferromagnetic", "kind_of_order_is_decided_in_this_method": false}, "notes_on_the_results": {"notes": ["In 10²¹ V/m², Vzz comes out as +29.8 (asymmetry 0.83) at U. That isn't given as a value, since the f shell may be partly filled, and this calculation can't be relied on for which of its orbitals are filled.", "By Löwdin's projections, S1's p orbital along the axis of Vzz holds 1.50 electrons, and the two across it 1.53 each on average; S2's p orbital along the axis of Vzz holds 1.50 electrons, and the two across it 1.51 each on average. These counts move charge from anions to cations, so they compare only between sites with like neighbours, and to about 0.03 electron. In our tests an imbalance of under 0.2 electron followed the gradient poorly.", "Where the asymmetry is near 1, Vzz's sign and axis say little.", "The remaining notes are on the crystal's structure and ground state.", "The magnetic order is undecided, since the states that were compared may fill their orbitals differently."]}, "run_times": {"this_property": ["r²SCAN+rVV10 single point with electric field gradients, 2 runs (8 atoms, spin-polarised): 2.1 min (972 k-points) and 3.0 min (1,980 k-points) on 16 vCPUs (Intel Xeon).", "r²SCAN+rVV10 single point (8 atoms, 480 k-points, spin-polarised): 85 s on 16 vCPUs (Intel Xeon).", "Together these used 1.7 vCPU-hours."]}}